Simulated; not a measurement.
{"material": "Ruddlesden–Popper Sr₅Ti₄O₁₃ with 1 Al for Ti and 1 Nb for Ti in 2 formula units, in the lowest arrangement found, stress-free", "wanted": "its permittivity, soft modes and gap, as a capacitor's dielectric", "method": "Plane-wave PAW DFT in VASP 6.6.1 (a patched build, r10), at 0 K and without spin, in a neutral periodic cell, Sr₁₀Ti₆AlNbO₂₆. It has a cutoff of 600 eV, mostly the GW potentials, a correction for Pulay stress, and 16 k-points, moved a quarter of a step off Γ. The learned potential PET-MAD relaxed all 14 distinct arrangements of the added and missing atoms. It then searched for distortions from 228 shaken starts, and PBEsol relaxed its lowest 3 minima and went on from the lowest. The arrangements had two searches, of which the second and longer favoured symmetric ones, and replaced the first only if PBEsol put it 3 meV per formula unit lower. As the cell repeats, its added Nb and Al atoms form endless sheets of sites under 4 Å apart. Each functional relaxed the atoms and the lattice itself, and went on downhill wherever a vibration at Γ was unstable, alone or with a strain, whose stiffness was taken from the learned potential. So only distortions with this cell's period were tried. Force constants are by central differences: along all 129 directions in PBEsol, and along the soft and polar ones (30 in r²SCAN+rVV10 and 29 in the LDA) in the others, with PBEsol's between the rest. Optical permittivities and Born charges are by perturbation theory, which VASP doesn't have for meta-GGAs. So each permittivity that is labelled r²SCAN+rVV10 has that functional's structure and forces, but PBEsol's optical part and Born charges on that structure. For fields of 1 MV/cm, the atoms are relaxed at fixed strain under the field's forces on their zero-field Born charges, with the symmetry that the field leaves. Gaps are on a finer mesh through Γ. A hybrid's is for the r²SCAN+rVV10 structure, as PBEsol's gap there plus the hybrid's change from it on a coarse mesh. The dielectric-dependent hybrid is PBE0 with its share of exact exchange set to 1 over PBEsol's mean optical permittivity there.", "definitions": "Permittivities are relative and at fixed strain, for one domain with classical ions at 0 K, and have no part from moving walls, hopping defects or carriers. a, b and c are the conventional axes of the ideal Ruddlesden–Popper structure, as this cell deforms them. Where it shears them, values along a, b and c are along the three perpendicular directions that lie nearest to them. A mean is a third of the trace. A numerical range is for every force constant being 0.1 eV/Å² stiffer or softer, and a permittivity is given as over a value where a direction that carries a dipole is too flat to resolve. The permittivity between two fields is the change in electric displacement over the change in field, each applied to the relaxed cell. An axis's soft mode is the lowest transverse vibration that gives at least a tenth of the ions' permittivity along it, or else the one that gives most. Where several give about a tenth, a slight change in the forces can change which that is. A negative frequency is an imaginary one. A polar distortion is one that allows a polarisation which the ions on their ideal sites wouldn't, and may be only a dopant's off-centring. Shifts are from the nearest ideal sites, less the anions' mean shift. Their polarisation has no part from the electrons, and includes that of the atoms that move around a dopant or vacancy, which isn't ferroelectricity. Space groups hold within 0.012 Å, and coordinations are Hoppe's effective ones. A cell's framework is the bonds of the cations on Ti's sites, up to 1.3 times each one's mean length. The cell counts as its phase while it keeps most of the ideal framework's bonds, gains few others, and keeps roughly its shape, so it may be tilted, distorted, or rebuilt around a dopant.", "known_errors": ["Against measurements, where the first method is judged by marks that were set beforehand. In these checks alone, a cell with any polar distortion counts as having a 1/ε of 0, since none of the measured crystals is ferroelectric.", "1/ε of titanates and KTaO₃ at room temperature, in r²SCAN+rVV10, PBEsol and the LDA: 5 values are off by a mean 46%, 61% and 32%, or with signs −43%, −61% and −12% (mark 20%). That misses. Scored again afterwards, with each polar cell's own permittivity: 5 values are off by a mean 36%, 42% and 32%, or with signs −33%, −41% and −12%.", "1/ε of rutile, titanates and BaZrO₃ under 50 K, in r²SCAN+rVV10, PBEsol and the LDA: 6 values are off by a mean 32%, 49% and 31%, or with signs −27%, −49% and −2.7% (mark 20%). That misses.", "1/ε between undoped oxides or their axes, in r²SCAN+rVV10, PBEsol and the LDA: 20 changes are off by 23%, 24% and 26% of their mean size (mark 50%); the sign is right in 20, 20 and 20 of 20 (mark 80%). That passes. Scored again afterwards, with each polar cell's own permittivity: 20 changes are off by 24%, 26% and 26% of their mean size; the sign is right in 20, 19 and 20 of 20.", "1/ε with doping or alloying, in rutile, perovskites and MgO, where Al in rutile has only a sign, in r²SCAN+rVV10, PBEsol and the LDA: 7 changes are off by 132%, 122% and 136% of their mean size (mark 50%); the sign is right in 8, 5 and 7 of 10 (mark 80%). That misses. Scored again afterwards, with each polar cell's own permittivity: 7 changes are off by 62%, 72% and 63% of their mean size; the sign is right in 8, 6 and 7 of 10.", "Whether a crystal, alloy or strained film is ferroelectric when cold, in r²SCAN+rVV10, PBEsol and the LDA: it's right in 17, 15 and 17 of 19 (mark 80%). That passes.", "SrTiO₃'s permittivity between ±1 MV/cm at room temperature, from a fit that is probably extrapolated, and which of two directions in rutile a field lowers more, in r²SCAN+rVV10, PBEsol and the LDA: 1 value is off by 39%, 54% and 17%, or with signs 39%, 54% and 17% (mark 30%); the sign is right in 1, 1 and 1 of 1 (mark 100%). That misses.", "Undoped oxides' soft modes at room temperature, in r²SCAN+rVV10, PBEsol and the LDA: 11 values are off by a mean 17%, 27% and 15%, or with signs −14%, −27% and −9% (mark 15%). That misses.", "Undoped oxides' lattice constants at room temperature, in r²SCAN+rVV10, PBEsol and the LDA: 12 values are off by a mean 0.2%, 0.3% and 1.2%, or with signs −0.2%, −0.3% and −1.2% (mark 0.5%). That passes.", "Undoped oxides' optical permittivity, which for the first method is PBEsol's on its structure, in r²SCAN+rVV10, PBEsol and the LDA: 7 values are off by a mean 15%, 16% and 15%, or with signs 15%, 16% and 15% (mark 10%). That misses.", "Undoped oxides' gaps, mostly optical ones, in HSE06, the dielectric-dependent hybrid, r²SCAN+rVV10, PBEsol and the LDA: 18 values are off by a mean 8%, 6%, 29%, 42% and 40%, or with signs −2.6%, 3.0%, −29%, −42% and −40% (mark 10%); 11 changes are off by 38%, 20%, 38%, 48% and 43% of their mean size (mark 50%); the sign is right in 10, 11, 10, 9 and 10 of 11 (mark 80%). That passes.", "A ferroelectric cell's permittivity is that of one frozen domain. So a dopant or strain that makes it more polar can lower it here, and yet raise it at room temperature, by bringing the Curie point nearer. No such permittivity has a check against measurements.", "A finer k-mesh moved a soft mode's force constant by up to 0.1 eV/Å² in rutile, anatase and SrTiO₃, which is about 3% of a permittivity of 100, and 30% of one of 1,000. Equivalent axes can differ by as much. Four cases were repeated whole on finer meshes, which moved their gaps by under 1%.", "In the first 63 repeats in Quantum ESPRESSO, with other potentials, PBEsol's 1/ε differed by a median 3%. Soft crystals differed more: KTaO₃'s permittivity was about 330 here and 2,500 there, and BaO's 109 and 75.", "A doped cell is one arrangement, and not an average over them. So the arrangement, and the cell's shape, can decide the sign of a change, and of a trend with the share.", "The learned potential slightly favours polar forms. Of the first 135 cells that were searched again from another seed, two ended lower, by 1 and 4 meV per formula unit. "], "static_permittivity_along_a_b_c": {"r²SCAN+rVV10": [136, 137, 32.4], "PBEsol": [237, 233, 34.2], "LDA": [120, 118, 31.0]}, "mean_static_permittivity": {"r²SCAN+rVV10": 102, "PBEsol": 168, "LDA": 89.6}, "principal_static_permittivities": {"r²SCAN+rVV10": [32.4, 135, 138], "PBEsol": [34.2, 225, 245], "LDA": [31.0, 117, 121]}, "optical_permittivity_along_a_b_c": {"PBEsol on the r²SCAN+rVV10 structure": [5.5, 5.5, 5.27], "PBEsol": [5.5, 5.5, 5.27], "LDA": [5.51, 5.51, 5.29]}, "along a (the most polarisable axis in PBEsol)": {"static_permittivity's_numerical_range": {"r²SCAN+rVV10": [127, 147], "PBEsol": [202, 302], "LDA": [111, 134]}, "permittivity_between_fields_of_±1_MV_per_cm": {"r²SCAN+rVV10": 104, "PBEsol": 123, "LDA": 96.5}, "polarisation_gained_in_each_field_uC_per_cm2": {"r²SCAN+rVV10": [9.12, 9.12], "PBEsol": [10.78, 10.78], "LDA": [8.46, 8.46]}, "energy_stored_in_each_field_J_per_cm3": {"r²SCAN+rVV10": [4.06, 4.06], "PBEsol": [4.33, 4.33], "LDA": [3.85, 3.85]}}, "soft_mode_along_a_b_c_per_cm": {"r²SCAN+rVV10": [97, 96, 171], "PBEsol": [56, 44, 164], "LDA": [95, 97, 175]}, "its_share_of_the_ions'_permittivity": {"r²SCAN+rVV10": [0.26, 0.25, 0.2], "PBEsol": [0.17, 0.14, 0.26], "LDA": [0.21, 0.19, 0.22]}, "the_cell's_lowest_and_highest_optical_vibration_per_cm": {"PBEsol": [30, 829]}, "gap_eV": {"r²SCAN+rVV10": 2.27, "PBEsol": 1.89, "LDA": 1.88, "HSE06": 3.4, "dielectric-dependent hybrid": 3.53}, "dielectric-dependent_hybrid's_share_of_exact_exchange": 0.184, "space_group": {"r²SCAN+rVV10": "C2, barely polar", "PBEsol": "C2, barely polar", "LDA": "C2, barely polar"}, "a_b_c_A": {"r²SCAN+rVV10": [3.888, 3.888, 35.929], "PBEsol": [3.883, 3.882, 35.873], "LDA": [3.846, 3.846, 35.559]}, "angles_deg": {"r²SCAN+rVV10": [90.0, 90.0, 90.0], "PBEsol": [90.0, 90.0, 90.0], "LDA": [90.0, 90.0, 90.0]}, "volume_per_formula_unit_A3": {"r²SCAN+rVV10": 271.59, "PBEsol": 270.37, "LDA": 262.95}, "mean_polar_shift_of_Ti_along_a_b_c_A": {"r²SCAN+rVV10": [0.0, 0.0, 0.005], "PBEsol": [0.0, 0.0, 0.006], "LDA": [0.0, 0.0, 0.006]}, "polarisation_of_the_ions'_shifts_by_formal_charges_uC_per_cm2": {"r²SCAN+rVV10": 0.1, "PBEsol": 0.2, "LDA": 0.2}, "mean_angle_at_the_anions_that_join_octahedra_deg": {"r²SCAN+rVV10": 178.0, "PBEsol": 176.2, "LDA": 175.4}, "what_explains_them_in_r²SCAN+rVV10": {"by_element": {"Sr": {"mean_bond_A": 2.713, "shortest_bond_A": 2.472, "coordination": 10.6, "largest_shift_A": 0.04, "mean_PBEsol_born_charge_along_a_b_c_e": [2.49, 2.49, 2.64]}, "Ti": {"mean_bond_A": 1.949, "shortest_bond_A": 1.888, "coordination": 6.0, "largest_shift_A": 0.11, "mean_PBEsol_born_charge_along_a_b_c_e": [7.12, 7.12, 5.84]}, "Nb": {"mean_bond_A": 1.976, "shortest_bond_A": 1.967, "coordination": 6.0, "largest_shift_A": 0.01, "mean_PBEsol_born_charge_along_a_b_c_e": [6.24, 6.25, 7.92]}, "Al": {"mean_bond_A": 1.918, "shortest_bond_A": 1.909, "coordination": 6.0, "largest_shift_A": 0.01, "mean_PBEsol_born_charge_along_a_b_c_e": [4.07, 4.07, 4.12]}, "O": {"largest_shift_A": 0.08, "mean_PBEsol_born_charge_along_a_b_c_e": [-3.0, -3.0, -2.83]}}, "framework's_bonds": {"ideal": 48, "lost": 0, "new": 0}, "valence_edge": {"over_the_mean_potential_at_the_oxygen_cores_eV": 122.15, "elements'_shares": {"O": 0.99}}, "conduction_edge": {"over_the_mean_potential_at_the_oxygen_cores_eV": 124.42, "elements'_shares": {"Ti": 0.95}}}, "changes": {"from": "Ruddlesden–Popper Sr₅Ti₄O₁₃, stress-free", "1000 over the mean static permittivity": {"r²SCAN+rVV10": 7.3, "PBEsol": 4.8, "LDA": 6.4, "methods_agree_on_the_sign": "yes"}, "the permittivity between fields of ±1 MV/cm along the most polarisable axis": {"r²SCAN+rVV10": -63.0, "PBEsol": -68.0, "LDA": -53.5, "methods_agree_on_the_sign": "yes"}, "the gap, in eV": {"r²SCAN+rVV10": 0.02, "PBEsol": 0.05, "LDA": 0.04, "HSE06": 0.02, "dielectric-dependent hybrid": 0.14, "methods_agree_on_the_sign": "too close to tell"}}, "r²SCAN+rVV10_structure": {"cell_A": [[3.888, 3.888, 0.0], [3.888, -3.888, 0.0], [-1.944, -1.944, -17.965]], "fractional_positions": {"Sr": "0.2131 0.5000 0.4262; 0.1084 0.5000 0.2168; 0.9996 0.5000 0.9992; 0.7127 0.0000 0.4253; 0.2875 0.0000 0.5750; 0.6084 0.0000 0.2167; 0.3920 0.0000 0.7840; 0.4996 0.0000 0.9993; 0.7867 0.5000 0.5734; 0.8919 0.5000 0.7837", "Ti": "0.3368 0.5000 0.6736; 0.4475 0.5000 0.8951; 0.1655 0.0000 0.3310; 0.8351 0.0000 0.6702; 0.9438 0.0000 0.8876; 0.6622 0.5000 0.3244", "Nb": "0.0544 0.0000 0.1088", "Al": "0.5546 0.5000 0.1091", "O": "0.0848 0.2508 0.6739; 0.0878 0.7523 0.6739; 0.2061 0.2388 0.8914; 0.1845 0.7397 0.8914; 0.2820 0.5000 0.5639; 0.3912 0.5000 0.7824; 0.4125 0.2483 0.3260; 0.5861 0.2477 0.6739; 0.3050 0.2584 0.1087; 0.7069 0.2603 0.8914; 0.2187 0.0000 0.4374; 0.7815 0.0000 0.5631; 0.1091 0.0000 0.2183; 0.8912 0.0000 0.7825; 0.9996 0.0000 0.9992; 0.4114 0.7505 0.3260; 0.5892 0.7492 0.6739; 0.3128 0.7494 0.1087; 0.6854 0.7612 0.8914; 0.9135 0.7517 0.3260; 0.9146 0.2495 0.3260; 0.8038 0.7416 0.1087; 0.7959 0.2506 0.1087; 0.7178 0.5000 0.4356; 0.6084 0.5000 0.2167; 0.5005 0.5000 0.0011"}}, "run_times": ["a search with the learned potential PET-MAD (44 atoms): 273 s on 16 vCPUs (Intel Xeon).", "a search with the learned potential PET-MAD (44 atoms): 351 s on 32 vCPUs (Intel Xeon).", "PBEsol relaxation in VASP, 4 runs (44 atoms): 1,089 to 1,241 s each on 32 vCPUs (AMD EPYC).", "PBEsol forces on displaced atoms in VASP, 27 runs (44 atoms): 848 to 2,456 s each on 32 vCPUs (AMD EPYC, Intel Xeon).", "r²SCAN+rVV10 relaxation in VASP, 2 runs (44 atoms): 3,516 to 3,841 s each on 32 vCPUs (Intel Xeon).", "PBEsol permittivity and Born charges by perturbation theory in VASP, 2 runs (44 atoms): 4,870 to 5,641 s each on 32 vCPUs (AMD EPYC, Intel Xeon).", "r²SCAN+rVV10 forces on displaced atoms in VASP, 25 runs (44 atoms): 769 to 2,408 s each on 32 vCPUs (AMD EPYC, Intel Xeon).", "r²SCAN+rVV10 relaxation under constant forces in VASP, 2 runs (44 atoms): 1,976 to 3,505 s each on 32 vCPUs (AMD EPYC).", "r²SCAN+rVV10 levels on a fine mesh in VASP (44 atoms): 835 s on 32 vCPUs (Intel Xeon).", "PBEsol relaxation under constant forces in VASP, 2 runs (44 atoms): 1,182 to 1,348 s each on 32 vCPUs (AMD EPYC).", "PBEsol levels on a fine mesh in VASP, 2 runs (44 atoms): 658 to 759 s each on 32 vCPUs (AMD EPYC).", "LDA relaxation in VASP (44 atoms): 1,056 s on 32 vCPUs (Intel Xeon).", "LDA forces on displaced atoms in VASP, 9 runs (44 atoms): 955 to 2,466 s each on 32 vCPUs (AMD EPYC, Intel Xeon).", "LDA permittivity and Born charges by perturbation theory in VASP (44 atoms): 5,370 s on 32 vCPUs (Intel Xeon).", "LDA relaxation under constant forces in VASP, 2 runs (44 atoms): 1,197 to 1,285 s each on 32 vCPUs (AMD EPYC, Intel Xeon).", "LDA levels on a fine mesh in VASP (44 atoms): 577 s on 32 vCPUs (AMD EPYC).", "HSE06 single point in VASP (44 atoms): 2,567 s on 32 vCPUs (Intel Xeon).", "dielectric-dependent hybrid single point in VASP (44 atoms): 2,139 s on 32 vCPUs (Intel Xeon)."]}